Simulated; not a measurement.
{"formula": "RbNaRe2O8", "space_group": "C2/m", "property": "relaxed structure and formation energy", "method": {"name": "r²SCAN", "program": "our DFT code", "known_error": "On oxides and halides in our tests, it missed measured formation enthalpies by 0.07 eV per atom and volumes by 1% on average. Its competing phases and elements may have used any of our builds. Put on one zero, their energies agreed within 0.13 meV per atom in nine of ten, but about one magnetic run in fifty ended in another state."}, "notes": ["A learned potential took the relaxation's first steps, and DFT finished it. No distortion of lower symmetry was looked for, except any that an order of spins or orbitals brings, so the crystal may be unstable against one.", "The values with spin–orbit coupling rest on a further run, with no atom moved. All the others leave it out. In our tests on six compounds, our DFT code and VASP differed by 0.01 eV per atom on average in the coupling's effect on the formation energy.", "The hull is built from a list of measured and predicted phases of these elements, in the same method. Most of those were relaxed by a learned potential and then loosely by DFT, which in a few left the potential's cell as it was.", "In our tests the cohesive energies of 22 transition metals missed by 0.4 eV per atom on average, and a compound carries its elements' errors in proportion.", "A label such as O1 counts that element's sites, in the structure's order.", "The formation energy is relative to bcc Rb, bcc Na, hcp Re and O₂ molecules.", "Our list of phases has no other structure of this formula, so none was compared.", "The gap in r²SCAN is typically 20 to 30% too narrow, by our tests."], "values": {"formation_energy_eV_per_atom": -1.976, "energy_above_hull_meV_per_atom": 41, "cohesive_energy_eV_per_atom": 5.28, "band_gap_eV": 4.75, "gap_is_direct": false, "least_direct_gap_eV": 4.78, "density_g_per_cm3": 4.93, "volume_Å3_per_atom": 17.08, "magnetic_order": "none", "formation_energy_with_spin_orbit_eV_per_atom": -1.965, "band_gap_with_spin_orbit_eV": 4.72, "least_direct_gap_with_spin_orbit_eV": 4.74, "dimensions_of_bonding": 3, "is_polar": false, "nearest_neighbours_Å": {"Re–O": 1.73, "Na–O": 2.48, "Rb–O": 2.81}, "neighbours": {"Rb": "14 O (2 at 2.81 and 12 at 3.23 to 3.57 Å, the nearest two 180° apart)", "Na": "6 O (4 at 2.48 and 2 at 2.56 Å) [NaO₆ octahedron, angles 76 to 104°]", "Re": "4 O at 1.73 Å [ReO₄ tetrahedron]", "O1": "1 Re at 1.73 Å and 1 Rb at 2.81 Å", "O2": "1 Re at 1.73 Å, 1 Na at 2.56 Å and 2 Rb at 3.35 Å", "O3": "1 Re at 1.73 Å, 1 Na at 2.48 Å and 2 Rb at 3.23 and 3.57 Å"}, "shortest_distances_of_other_pairs_Å": {"Na–Re": 3.63, "Rb–Re": 3.9}, "lowest_mixture_of_other_formulas": [{"formula": "NaReO4", "space_group": "I4_1/a", "share_of_atoms": 0.5, "formation_energy_eV_per_atom": -1.983, "structure_is_from": "the Materials Project"}, {"formula": "RbReO4", "space_group": "I4_1/a", "share_of_atoms": 0.5, "formation_energy_eV_per_atom": -2.05, "structure_is_from": "the Materials Project"}], "energy_above_that_mixture_meV_per_atom": 41}, "structure": {"cell": {"a": 10.426, "b": 5.892, "c": 7.324, "beta": 114.37}, "sites": [["Rb", "2a", 0, 0, 0], ["Na", "2d", 0, 0.5, 0.5], ["Re", "4i", 0.2199, 0, 0.6787], ["O", "4i", 0.1482, 0, 0.4199], ["O", "4i", 0.4014, 0, 0.7667], ["O", "8j", 0.1619, 0.2393, 0.7591]], "relaxed_in": "r²SCAN", "before_relaxation": {"source": "a calculated one from the Alexandria database", "space_group": "C2/m", "cell": {"a": 10.894, "b": 6.127, "c": 7.424, "beta": 113.72}, "sites": [["Rb", "2a", 0, 0, 0], ["Na", "2d", 0, 0.5, 0.5], ["Re", "4i", 0.2135, 0, 0.6699], ["O", "4i", 0.15, 0, 0.4127], ["O", "4i", 0.3895, 0, 0.7627], ["O", "8j", 0.1542, 0.2335, 0.7471]]}}, "notes_on_the_results": {"notes": ["Through its 6 O, Na shares corners with 6 Re. Through its 4 O, Re shares corners with 3 Na. That count leaves out Rb.", "No moments survive from a start with parallel spins.", "The band gap is indirect, from the zone-boundary point k = (0.5, 0.5, 0) to the zone-boundary point k = (0.5, 0.5, −0.5). The least direct gap lies at the zone-boundary point k = (0, 0, 0.5). Here k is in the reciprocal axes of the conventional cell."]}, "run_times": {"relaxation_and_ground_state": ["The learned potential PET-MAD, first guess at the structure, which DFT may not use (12 atoms): 19 s on 4 vCPUs (AMD EPYC).", "Our DFT code, r²SCAN single point, 3 runs (12 atoms): from 5 s (30 k-points) to 33 s (200 k-points) on 4 vCPUs, summing to 55 s.", "Our DFT code, r²SCAN relaxation (12 atoms, 48 k-points, 6 steps): 10 s on 4 vCPUs (AMD EPYC).", "Our DFT code, r²SCAN single point with band energies (12 atoms, 48 k-points, bands at 108 k-points): 8 s on 16 vCPUs (Intel Xeon).", "Our DFT code, r²SCAN single point with band energies, 2 runs (12 atoms, 48 k-points): 12 s (bands at 15 k-points) and 20 s (bands at 65 k-points) on 4 vCPUs (Intel Xeon).", "Our DFT code, r²SCAN+SOC single point with band energies (12 atoms, 30 k-points, bands at 10 k-points): 12 s on 16 vCPUs (Intel Xeon).", "Together these used 13 vCPU-minutes."]}}